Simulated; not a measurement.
{"formula": "MgNi2RhB", "space_group": "P4/mmm", "property": "plasma frequency and Fermi velocity", "method": {"name": "r²SCAN", "program": "The DFT code and BoltzTraP2 26.3.1", "known_error": "In our tests on 28 metals, its plasma frequencies missed the measured ones by 13% in the median and were mostly too high, most of all in the magnets Fe and FeSn, at 1.7 and 2.6 times the measured."}, "notes": ["BoltzTraP2 interpolated the bands from 1950 irreducible k-points. The sums over the Fermi surface are at 300 K, without spin–orbit coupling. The plasma frequency is Drude's, unscreened. All electrons are taken to have one mean free path λ, which isn't calculated. Correlations that make electrons heavier are left out."], "caution": "Some of these results are doubtful; see the notes after them.", "structure": {"cell": {"a": 3.84, "c": 4.04}, "sites": [["Mg", "1a", 0, 0, 0], ["Ni", "2e", 0, 0.5, 0.5], ["Rh", "1c", 0.5, 0.5, 0], ["B", "1d", 0.5, 0.5, 0.5]], "relaxed_in": "r²SCAN", "starting_structure": "a calculated one from the Alexandria database"}, "values": {"plasma_frequency_eV": 1.31, "rms_fermi_velocity_1e5_m_per_s": 3.73, "resistivity_times_mean_free_path_1e-16_ohm_m2": 124, "lowest_plasma_frequency_eV": 1.24, "highest_plasma_frequency_eV": 1.34, "resistivity_times_mean_free_path_along_best_axis_1e-16_ohm_m2": 109, "resistivity_times_mean_free_path_along_worst_axis_1e-16_ohm_m2": 133}, "ground_state": {"method": "r²SCAN", "program": "dft", "energy_above_hull_meV_per_atom": 50, "magnetic_order": "none"}, "notes_on_the_results": {"notes": ["The plasma frequency is 1.34 eV in the ab plane and 1.24 along c, with a root mean square of 1.31. On their own k-mesh, these sums have 0.056 states per eV and atom at the Fermi level.", "The resistivity times λ is 133 × 10⁻¹⁶ Ω m² in the ab plane and 109 along c, with a harmonic mean of 124.", "In this method it has few carriers, whose number rests on a slight overlap of the bands, so these figures are only rough."]}, "run_times": {"this_property": ["r²SCAN single point with band energies, 5 runs (5 atoms, 686 k-points): from 8 s (bands at 128 k-points) to 16 s (bands at 294 k-points) on 4 vCPUs, summing to 55 s.", "r²SCAN single point with band energies, 2 runs (5 atoms, 686 k-points): 7 s (bands at 765 k-points) and 10 s (bands at 1,950 k-points) on 16 vCPUs.", "BoltzTraP2, band interpolation and Boltzmann transport, 4 runs (5 atoms, 5 bands): from 4 s (128 irreducible k-points) to 25 s (1,950 irreducible k-points) on 4 vCPUs (AMD EPYC), summing to 38 s.", "Together these used 11 vCPU-minutes."]}}